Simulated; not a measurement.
{"formula": "SmMn2Ge2", "space_group": "I4/mmm", "property": "magnetic ground state among collinear orders", "method": {"name": "r²SCAN", "program": "our DFT code", "known_error": "On metals of V to Ni other than oxides and halides in our tests, it told rightly whether a magnet has a net moment or is an antiferromagnet in 82 of 96, made strong magnets' net moments 14% too large on average, and gave moments to 13 of 22 that have no magnetic order. Its competing phases and elements may have used one too. Put on one zero, their energies agreed within 0.13 meV per atom in nine of ten, but about one magnetic run in fifty ended in another state."}, "notes": ["The moments are spins alone, and a site's is that within a sphere whose radius is about 0.4 of its atom's shortest bond.", "Sm is calculated as trivalent, with its 4f electrons held in the core, so their moment and levels are left out. Its PAW file is pslibrary's, regenerated with an added f projector that was set by agreement with VASP.", "r²SCAN can give a metal moments that are too large, or that the real one lacks, and can choose the wrong order.", "r²SCAN's large moments on Mn made several metals' volumes over 5% too large in our tests."], "caution": "Some of these results are doubtful; see the notes after them.", "structure": {"cell": {"a": 4.128, "c": 10.905}, "sites": [["Sm", "2a", 0, 0, 0], ["Mn", "4d", 0, 0.5, 0.25], ["Ge", "4e", 0, 0, 0.3831]], "relaxed_in": "r²SCAN", "starting_structure": "a calculated one from the Materials Project"}, "values": {"magnetic_order_without_4f_moments": "antiferromagnetic", "kind_of_order_is_decided_in_this_method": true, "net_moment_without_4f_moments_μB_per_formula_unit": 0.0, "site_moments_without_4f_moments_μB": {"Mn": [3.59, -3.59]}, "list_of_orders": [{"order": "the ground state's order (spins opposed in all of the Mn–Mn pairs at 2.92 Å and half at 5.54 Å)", "energy_meV_per_magnetic_atom": -52}, {"order": "spins opposed in all of the Mn–Mn pairs at 2.92 Å and all at 5.54 Å", "energy_meV_per_magnetic_atom": -44}, {"order": "spins opposed in all of the Mn–Mn pairs at 2.92 Å and none at 5.54 Å", "energy_meV_per_magnetic_atom": -28}, {"order": "spins opposed in half of the Mn–Mn pairs at 2.92 Å and half at 5.54 Å", "energy_meV_per_magnetic_atom": -26}, {"order": "parallel spins", "energy_meV_per_magnetic_atom": 0}]}, "measured": ["The measured magnetic order of its Mn atoms is ferromagnetic, with the moments of both Mn and Sm ordered, down to 2 K, by vibrating-sample magnetometry, on a single crystal (Singh et al., arXiv:2403.19581, 2024).", "The measured net moment is about 3.7 μB per formula unit, at 2 K, by vibrating-sample magnetometry, on a single crystal (Singh et al., arXiv:2403.19581, 2024). The calculation holds the 4f electrons of Sm in the core, and so leaves out their moments.", "A real order can be non-collinear, or repeat over a longer distance than any of the few arrangements that are calculated.", "A measured moment includes the orbital part, which a calculation without spin–orbit coupling leaves out."], "ground_state": {"method": "r²SCAN", "program": "our DFT code", "energy_above_hull_meV_per_atom": 0}, "notes_on_the_results": {"notes": ["By their coarse meshes of k-points, the list's energies can be several meV off.", "Spins are opposed in all of the Mn–Mn pairs at 2.92 Å and in none at 4.13 Å.", "This is the lowest state found from nine collinear starts. The list's distances and energies, per Mn, are from rougher runs with fewer k-points, on the structure relaxed from parallel spins. With the two compared states relaxed and with the full k-points, this state lies 67 meV per Mn below parallel spins. The list leaves out further states, from +8.0 up.", "In its magnetic order, a distortion shifts atoms by up to 0.03 Å, which is averaged out in the structure that is given."]}}